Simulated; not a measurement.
{"formula": "Al2GeO4F2", "space_group": "Pnma", "property": "Seebeck coefficient against doping and temperature", "of": {"carriers": "electrons"}, "method": {"name": "Boltzmann equation at a constant relaxation time, on HSE06's bands with spin–orbit coupling, as our own script fitted them to its levels and r²SCAN's", "program": "The DFT code and BoltzTraP2 26.3.1", "known_error": "In our only tests with gaps over 1 eV in r²SCAN, on three oxides and TiCoSb, whose gaps reach 2.2 eV, it fell short of all 14 measured coefficients, typically by a third. Our checks add no k-points between the lines that a note describes, so a value can occasionally be off by several times what they show, above all where many bands cross near an edge, as in a supercell."}, "notes": ["Each mass is that of one parabolic band with as many electrons and the same conductivity or Seebeck coefficient.", "The values without an axis are for grains of all orientations side by side.", "While one sign of carrier conducts, the coefficient depends on how the relaxation time changes with energy, and not on its length. The second set of values has scattering in proportion to the density of states, which in doped crystals missed measurements by more, nearly always falling short, and sometimes had the wrong sign.", "The highest power factor is sought among the dopings of 10¹⁷ to 10²¹ per cm³ that give the coefficient the carriers' own sign, and leave the Fermi level within 0.5 eV of the gap.", "Doping only moves the Fermi level in the static crystal's bands, which is crude at 10²¹ per cm³. Phonon drag and polarons are left out, and whether the crystal can be so doped or so heated isn't calculated.", "The remaining notes are on the crystal's structure and ground state.", "The gap in r²SCAN is typically 20 to 30% too narrow, by our tests."], "values": {"net_doping_per_cm3": [1e+18, 1e+19, 1e+20, 1e+21], "seebeck_coefficient_microvolt_per_K": {"300 K": [-388, -199, -62, null], "600 K": [-479, -284, -114, null], "900 K": [-533, -336, -155, null]}, "seebeck_coefficient_with_scattering_by_density_of_states_microvolt_per_K": {"300 K": [-343, -158, -39, null], "600 K": [-431, -238, -78, null], "900 K": [-483, -287, -112, null]}, "seebeck_coefficient_by_axis_microvolt_per_K": {"a": {"300 K": [-389, null, -62, null], "600 K": [-479, -284, -114, null], "900 K": [-533, -337, -155, null]}, "b": {"300 K": [null, -199, -62, null], "600 K": [-479, -284, -114, null], "900 K": [-532, -336, -154, null]}, "c": {"300 K": [-388, -199, -62, null], "600 K": [-479, -284, -114, null], "900 K": [-533, -336, -155, null]}}, "conductivity_over_relaxation_time_1e18_per_ohm_m_s": {"300 K": [0.063, 0.62, 5.9, null], "600 K": [0.061, 0.6, 5.8, null], "900 K": [0.059, 0.59, 5.7, null]}, "conductivity_over_relaxation_time_by_axis_1e18_per_ohm_m_s": {"a": {"300 K": [0.062, null, 5.9, null], "600 K": [0.06, 0.6, 5.8, null], "900 K": [0.058, 0.58, 5.7, null]}, "b": {"300 K": [null, 0.59, 5.6, null], "600 K": [0.058, 0.57, 5.5, null], "900 K": [0.056, 0.56, 5.4, null]}, "c": {"300 K": [0.066, 0.66, 6.2, null], "600 K": [0.064, 0.64, 6.1, null], "900 K": [0.062, 0.62, 6.0, null]}}, "fermi_level_above_the_conduction_band_bottom_eV": {"300 K": [-0.05, 0.02, 0.17, null], "600 K": [-0.16, -0.03, 0.16, null], "900 K": [-0.29, -0.1, 0.13, null]}, "conductivity_mass_in_electron_masses": {"300 K": [0.45, 0.45, 0.48, null], "600 K": [0.46, 0.47, 0.48, null], "900 K": [0.48, 0.48, 0.5, null]}, "seebeck_mass_in_electron_masses": {"300 K": [0.44, 0.44, 0.45, null], "600 K": [0.45, 0.45, 0.46, null], "900 K": [0.45, 0.45, 0.46, null]}, "highest_power_factor_over_relaxation_time_1e10_W_per_m_K2_s": {"300 K": null, "600 K": 7.7, "900 K": 14}, "doping_at_that_power_factor_per_cm3": {"300 K": null, "600 K": 7e+19, "900 K": 1e+20}, "seebeck_coefficient_at_that_power_factor_microvolt_per_K": {"300 K": null, "600 K": -133, "900 K": -134}, "gap_of_these_bands_eV": 6.47}, "structure": {"cell": {"a": 8.988, "b": 8.529, "c": 4.758}, "sites": [["Al", "8d", 0.131, 0.082, 0.093], ["Ge", "4c", 0.4399, 0.25, 0.9003], ["O", "4c", 0.0345, 0.25, 0.2786], ["O", "4c", 0.2462, 0.25, 0.9563], ["O", "8d", 0.0088, 0.5838, 0.2063], ["F", "8d", 0.249, 0.5534, 0.8959]], "relaxed_in": "r²SCAN", "starting_structure": "a measured one from the Crystallography Open Database"}, "ground_state": {"method": "r²SCAN", "program": "dft", "energy_above_hull_meV_per_atom": 0, "magnetic_order": "none"}, "notes_on_the_results": {"notes": ["The bands are r²SCAN's, corrected by a fit to HSE06's own levels at 38 k-points. Near the edges the fit misses a point that is left out of it by about 3 meV, on average.", "The bands have a gap of 6.47 eV, against a gap of 5.23 eV in r²SCAN with spin–orbit coupling.", "Within 0.3 eV of their bottom, the conduction bands have minima at Γ (one valley).", "The sums count the calculated bands' states within 1.2 eV of the band edges, with BoltzTraP2's limit on the Fermi function's argument (fd._FD_XMAX) set to 60. For the second set, our script finds the mean squared velocity at each energy in bins of 0.005 meV, on up to eight randomly shifted k-meshes.", "BoltzTraP2 interpolated the bands from 274 k-points that symmetry leaves distinct, and misses further points near the edges by about 1 meV. The crystal's lattice planes lie up to 9.0 Å apart, so each k-point near a band edge was put on a line of 12 across the zone, at right angles to those planes. As a check, the sums were repeated with lines of half as many, and with a Fourier series that is smoother from one line to the next, each time with other random shifts. That changes the given tables of Seebeck coefficients and conductivities by 5% or less, with a coefficient's size taken as at least 86 μV/K and at most 500. Any that it changes by over 5%, or doesn't give, is null, as is an axis's coefficient wherever its conductivity is. So is any mass or power factor that rests on one, or itself changes by over 10%, or whose best doping isn't settled.", "A Seebeck coefficient is also null where the Fermi level would lie over 0.5 eV beyond the gap, which wasn't calculated."]}, "run_times": {"this_property": ["r²SCAN+SOC single point with band energies, 5 runs (36 atoms, 24 k-points): from 22 s (bands at 8 k-points) to 51 s (bands at 37 k-points) on 16 vCPUs (AMD EPYC), summing to 3.1 min.", "Gaussian-process model of a hybrid's correction to the bands, 3 runs: 1 to 2 s each on 4 vCPUs (AMD EPYC), summing to 4 s.", "HSE06+SOC single point with band energies, 5 runs (36 atoms, 12 k-points, bands at 6 k-points, light settings): 86 s to 1.8 min each on 32 vCPUs (AMD EPYC), summing to 8.1 min.", "r²SCAN+SOC single point with band energies, 3 runs (36 atoms, 24 k-points): from 53 s (bands at 57 k-points) to 4.9 min (bands at 58 k-points) on 16 vCPUs (Intel Xeon), summing to 7.7 min.", "BoltzTraP2, band interpolation and Boltzmann transport, 3 runs (36 atoms, 17 bands): from 31 s (190 irreducible k-points) to 34 s (274 irreducible k-points) on 4 vCPUs (AMD EPYC), summing to 96 s.", "BoltzTraP2, band interpolation and search for valleys (36 atoms, 17 bands, 107 irreducible k-points): 4 s on 4 vCPUs (AMD EPYC).", "Together these used 7.3 vCPU-hours."]}}